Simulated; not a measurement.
{"formula": "SrCaTeSe", "space_group": "R3m", "property": "Seebeck coefficient against doping and temperature", "of": {"carriers": "holes"}, "method": {"name": "Boltzmann equation at a constant relaxation time, on HSE06's bands with spin–orbit coupling, as our own script fitted them to its levels and r²SCAN's", "program": "The DFT code and BoltzTraP2 26.3.1", "known_error": "In our only tests with gaps over 1 eV in r²SCAN, on three oxides and TiCoSb, whose gaps reach 2.2 eV, it fell short of all 14 measured coefficients, typically by a third."}, "notes": ["BoltzTraP2 interpolated the bands from 230 k-points that symmetry leaves distinct, and misses further points near the edges by about 1 meV.", "Each mass is that of one parabolic band with as many holes and the same conductivity or Seebeck coefficient.", "The values without an axis are for grains of all orientations side by side.", "While one sign of carrier conducts, the coefficient depends on how the relaxation time changes with energy, and not on its length. The second set of values has scattering in proportion to the density of states, which in doped crystals missed measurements by more, nearly always falling short, and sometimes had the wrong sign.", "Doping only moves the Fermi level in the static crystal's bands, which is crude at 10²¹ per cm³. Phonon drag and polarons are left out, and whether the crystal can be so doped or so heated isn't calculated.", "The remaining notes are on the crystal's structure and ground state.", "The gap in r²SCAN+rVV10 is typically 20 to 30% too narrow, by our tests.", "With spin–orbit coupling a gap in r²SCAN+rVV10 is usually too narrow, so it needn't be nearer the real one than the gap without."], "structure": {"cell": {"a": 4.442, "c": 21.86}, "sites": [["Sr", "3a", 0, 0, 0], ["Ca", "3a", 0, 0, 0.4895], ["Te", "3a", 0, 0, 0.2401], ["Se", "3a", 0, 0, 0.7486]], "relaxed_in": "r²SCAN+rVV10", "starting_structure": "a calculated one from the Alexandria database"}, "values": {"net_doping_per_cm3": [1e+18, 1e+19, 1e+20, 1e+21], "seebeck_coefficient_microvolt_per_K": {"300 K": [389, 202, 76, 30], "600 K": [503, 310, 150, 59], "900 K": [581, 386, 209, 85]}, "seebeck_coefficient_with_scattering_by_density_of_states_microvolt_per_K": {"300 K": [323, 141, 25, 9], "600 K": [421, 228, 69, 15], "900 K": [486, 290, 114, 24]}, "seebeck_coefficient_by_axis_microvolt_per_K": {"a": {"300 K": [388, 201, 74, 33], "600 K": [500, 307, 148, 63], "900 K": [580, 385, 209, 90]}, "c": {"300 K": [397, 211, 85, 18], "600 K": [516, 322, 159, 40], "900 K": [587, 390, 209, 61]}}, "conductivity_over_relaxation_time_1e18_per_ohm_m_s": {"300 K": [0.06, 0.57, 4.3, 28], "600 K": [0.048, 0.47, 4.0, 27], "900 K": [0.04, 0.4, 3.6, 26]}, "conductivity_over_relaxation_time_by_axis_1e18_per_ohm_m_s": {"a": {"300 K": [0.076, 0.72, 5.3, 35], "600 K": [0.059, 0.58, 4.9, 34], "900 K": [0.049, 0.49, 4.4, 32]}, "c": {"300 K": [0.029, 0.28, 2.4, 15], "600 K": [0.025, 0.25, 2.2, 15], "900 K": [0.022, 0.22, 2.0, 13]}}, "fermi_level_below_the_valence_band_top_eV": {"300 K": [-0.05, 0.02, 0.14, 0.41], "600 K": [-0.17, -0.05, 0.11, 0.4], "900 K": [-0.32, -0.14, 0.07, 0.38]}, "conductivity_mass_in_electron_masses": {"300 K": [0.47, 0.49, 0.65, 0.99], "600 K": [0.59, 0.6, 0.7, 1.0], "900 K": [0.7, 0.71, 0.78, 1.1]}, "seebeck_mass_in_electron_masses": {"300 K": [0.44, 0.46, 0.57, 1.0], "600 K": [0.54, 0.55, 0.66, 1.0], "900 K": [0.66, 0.67, 0.75, 1.0]}, "highest_power_factor_over_relaxation_time_1e10_W_per_m_K2_s": {"300 K": 3.4, "600 K": 11, "900 K": 21}, "doping_at_that_power_factor_per_cm3": {"300 K": 4e+20, "600 K": 4e+20, "900 K": 5e+20}, "seebeck_coefficient_at_that_power_factor_microvolt_per_K": {"300 K": 48, "600 K": 89, "900 K": 118}, "with_a_coefficient_of_at_least_100_microvolt_per_K": {"highest_power_factor_over_relaxation_time_1e10_W_per_m_K2_s": {"300 K": 2.6, "600 K": 11}, "doping_at_that_power_factor_per_cm3": {"300 K": 3e+19, "600 K": 3e+20}, "seebeck_coefficient_at_that_power_factor_microvolt_per_K": {"300 K": 128, "600 K": 101}}, "gap_of_these_bands_eV": 2.14}, "ground_state": {"method": "r²SCAN+rVV10", "program": "dft", "energy_above_hull_meV_per_atom": 42, "magnetic_order": "none"}, "notes_on_the_results": {"notes": ["The bands are r²SCAN's, corrected by a fit to HSE06's own levels at 56 k-points. Near the edges the fit misses a point that is left out of it by about 1 meV, on average.", "The bands have a gap of 2.14 eV, against a gap of 1.80 eV in r²SCAN with spin–orbit coupling.", "Within 0.3 eV of their top, the valence bands have maxima at Γ (one valley) and at Γ (one valley, 0.20 eV lower).", "The highest power factor is sought among the dopings of 10¹⁷ to 10²¹ per cm³ that give the coefficient the carriers' own sign, and leave the Fermi level within 0.5 eV of the gap. At 300 and 600 K its coefficient is under 100 μV/K in size, so the carriers' own conduction of heat would leave a poor thermoelectric."]}, "run_times": {"this_property": ["r²SCAN single point, 2 runs (4 atoms): 6 s (108 k-points) and 10 s (338 k-points) on 4 vCPUs (AMD EPYC).", "r²SCAN single point with band energies, 2 runs (4 atoms, 108 k-points): 8 s (bands at 8 k-points) and 13 s (bands at 69 k-points) on 4 vCPUs (AMD EPYC).", "r²SCAN+SOC single point with band energies, 3 runs (4 atoms, 108 k-points): from 16 s (bands at 14 k-points) to 30 s (bands at 42 k-points) on 4 vCPUs (Intel Xeon), summing to 65 s.", "r²SCAN+SOC single point with band energies, 2 runs (4 atoms, 108 k-points): 12 s (bands at 99 k-points) and 16 s (bands at 119 k-points) on 16 vCPUs (AMD EPYC).", "Gaussian-process model of a hybrid's correction to the bands, 3 runs: 1 s each on 4 vCPUs (AMD EPYC), summing to 3 s.", "HSE06+SOC single point with band energies, 2 runs (4 atoms, 49 k-points, light settings): 44 s (bands at 28 k-points) and 57 s (bands at 20 k-points) on 16 vCPUs (AMD EPYC).", "BoltzTraP2, band interpolation and Boltzmann transport (4 atoms, 8 bands, 230 irreducible k-points): 5 s on 4 vCPUs (AMD EPYC).", "BoltzTraP2, band interpolation and search for valleys (4 atoms, 8 bands, 230 irreducible k-points): 3 s on 4 vCPUs (AMD EPYC).", "Together these used 42 vCPU-minutes."]}}